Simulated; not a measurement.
{"reaction": "[Ti(OH)₄(H₂O)₂] + C₆H₅NO₂ ⇌ [Ti(C₆H₄NO₂)(OH)₃(H₂O)] + 2 H₂O", "what": "Exchange of hydroxide, oxide or water for C₆H₅NO₂, to give Ti(IV) with 1 × picolinate, at a net charge of 0", "ligand": {"name": "picolinate", "as_a_neutral_molecule": "C₆H₅NO₂", "SMILES_without_its_movable_protons,_and_with_its_donors_numbered": "[n:1]1ccccc1C([O-:2])=[O:3]"}, "about": "An equilibrium in water at 25 °C and infinite dilution, of the sort that decides what wet etches, cleans and polishes dissolve and keep in solution. A complex here has one central atom, and is given in its lowest form found, with whatever number of bound waters that has. Ions and ligands are crossed to fill series, so many of these species would really precipitate, polymerise or react further, or form too slowly to be seen, and none of that is considered.", "series": ["Exchange of hydroxide, oxide or water for C₆H₅NO₂, to give M(IV) with 1 × picolinate, at a net charge of 0", "Exchange of hydroxide, oxide or water for L, with a charge of 0, to give Ti(IV) with 1 × L, at a net charge of 0", "Exchange of hydroxide, oxide or water for C₆H₅NO₂, to give Ti(IV) with n × picolinate, at a net charge of 0", "Exchange of hydroxide, oxide or water for C₆H₅NO₂, to give Ti(IV) with 1 × picolinate, at a net charge of q"], "method": {"solvent": "There are two models of the water, both inside a continuum. The fuller one gives each solute 12 explicit outer waters, beyond any that are bound to its centre. The other has no outer waters. The continuum has no hydrogen bonds, and hydrates small or highly charged ions too weakly, so without outer waters a reaction that neutralises charge is often too favourable by many powers of ten.", "structures": "The learned potential OrbMol-v2, with a cheap continuum and corrections from DFT, searched the number of bound waters, the donors, the protons' places, the shape and the conformation. The lowest forms were then relaxed in B3LYP-D4 by PySCF, in C-PCM water with SMD's radii, with def2-SVP on H to F, def2-TZVP on heavier atoms (less the main groups' f functions), and diffuse functions on N, chalcogens and halogens. They were ranked by their free energy in ωB97M-V, the main method, less 8 kJ/mol for each bound water, which is our estimate of its gain from outer waters. The lowest was given outer waters, as were any close second and any likely form with one or two more bound waters, which may last only among outer ones. The lowest of those was then taken, by that method and the potential's vibrations, or by DFT's own where those were in doubt. It's used in every method. The model with no outer waters uses the form from which that cluster was begun, which needn't be its own lowest. Except under its clusters, a species is described below as it is with no outer waters.", "outer_waters": "The learned potential searched about 250 arrangements of the outer waters on that form, and B3LYP-D4 relaxed the whole of the likeliest cluster in which the solute keeps its protons and ligands. Its vibrations are from one-sided differences of DFT's forces, less the potential's estimate of their anharmonic error. A solute X has the chemical potential of X(H₂O)₁₂, less that of (H₂O)₁₂ at a twelfth of the liquid's concentration. One minimum so stands for the liquid's many arrangements. Bound waters may come off as it relaxes, which leaves more than 12 outer ones, and those further ones are subtracted at water's own chemical potential. The solute's conformation isn't searched again among the waters, so it may keep an inner hydrogen bond that they would really open. A free ligand, or an ion with only water's ligands, usually has the mean of two or three independent searches. Any CCSD(T) value with outer waters is ωB97M-V's, plus what CCSD(T) changes in the reaction without them, in which each proton is for this counted as H₃O⁺ less H₂O. There is none if a species has another form among the waters.", "free_energies": "All methods share the terms for nuclear motion: a rigid rotor with B3LYP-D4's unscaled harmonic vibrations, from differences of its forces, with Grimme's free-rotor entropy for modes under about 100 cm⁻¹. Small imaginary wavenumbers, which waters' nearly free turns often give, count as real. The terms include the spin's multiplicity and the symmetry number, which for a complex and its clusters is that of its donors on the nearest ideal polyhedron, halved if it's chiral and its ligand isn't. A linear complex has the whole molecule's, if that is larger. Other forms, conformers and orbital degeneracy aren't counted. Solutes are at 1 mol/L, and water is the pure liquid.", "stand_ins": "So it searched again, with a closed-shell element standing in for the centre, for the outer waters of [Ti(OH)₄(H₂O)₂], and for the outer waters of [Ti(C₆H₄NO₂)(OH)₃(H₂O)]. DFT relaxed both results with the real element, and the second was taken if it was clearly lower or a new form.", "energies": "Final energies are single points by PySCF, in the def2-TZVPD basis with density fitting, in SMD's continuum of water at 25 °C, with SMD18's radii for Br and I and at least 2 Å for each metal. Elements past Kr have def2's scalar-relativistic core potentials, and there is no other relativity, no spin–orbit coupling and no counterpoise correction. The second continuum is C-PCM, with 1.2 times the van der Waals radii (1.32 Å for H, and at least 2.4 Å for metals) and no surface tensions. The values in a vacuum are on the same structures. There most ions with two or more negative charges don't bind their last electrons, which only the basis holds in. CCSD(T) is a composite estimate of its basis limit in a vacuum, with ωB97M-V's solvation energy added: Hartree–Fock in quadruple zeta, MP2's correlation extrapolated from triple and quadruple zeta (both by PySCF), and Psi4's DLPNO-CCSD(T) less its local MP2 in triple zeta, with its normal cut-offs, but for a tight one on pairs and looser ones on triples. The bases are jun-cc-pV(n+d)Z for H, B to F and Al to Cl, cc-pwCVnZ for the d block, and aug-cc-pwCVnZ less its highest diffuse shell for the heavier p block, with core potentials from Cu on. The d block's outer cores and the heavier p block's d shells are correlated, and other cores are frozen. On 14 small reactions of ours, the local approximation was 0.014 eV (0.6% of their mean size) from canonical CCSD(T) on average, and at most 0.04 eV (3%), and bound every complex a little too weakly. The local approximation can err more for a metal's oxo ions than for other species. On seven such reactions it was within 0.04 eV of canonical CCSD(T) for four, and off by 1.0, 2.2 and 2.3 powers of ten for the rest, the last being for HMnO₄'s pKa with no outer waters, which it puts at −2.0 against the canonical −4.3 (about 50% off).", "water": "With outer waters, a water molecule's chemical potential is the step from (H₂O)₁₂ to (H₂O)₁₃, by the means of about 16 searches of each. Without them, it's that of one molecule in the continuum, at 55.34 mol/L.", "properties": "Charges, spins and Wiberg's bond orders are of ωB97M-V's orbitals in SMD, in intrinsic atomic orbitals that are built on the free atoms' Hartree–Fock orbitals. The frontier levels are that calculation's too, where the lowest empty one is often a diffuse state, and the dipole is about the centre of mass.", "tests": "Of 464 species that were searched again with twice the starts, 13 came out over 14 kJ/mol lower with outer waters, which is 2.5 powers of ten in a constant, and 13 as much higher. The largest fall was 25 kJ/mol. Of 925 searches of outer waters on ions that had several, 1 ended over 25 kJ/mol above their middle one, or the lower of two. Such a stray is left out, but wouldn't be noticed in a complex with a ligand, which nearly always has only one. In 189 reactions with no outer waters, ωB97M-V/def2-QZVPPD was 2.9 kJ/mol from the main method on average (4.2% of their free energies' mean size). In 189 reactions with no outer waters, ωB97M-V by Psi4 was 0.9 kJ/mol from the main method on average (1.3% of their free energies' mean size).", "runs": "The runs below include those on rival forms, whose warnings needn't apply to the forms that are used."}, "results": [{"model": "with 12 outer waters", "equation": "[Ti(OH)₄(H₂O)₂] + C₆H₅NO₂ ⇌ [Ti(C₆H₄NO₂)(OH)₃(H₂O)] + 2 H₂O", "known_error": "We found too few measured constants of this sort to check it. As a rough guide, this is the check of our binding constants. Against 553 binding constants that were measured, or follow from measured constants, ωB97M-V's values with 12 outer waters were 2.5 powers of ten off on average (50% of their mean size), with a mean error of +1.8.", "scatter": "Independent searches of one solute's outer waters scatter by about 6 kJ/mol, which here is a standard deviation of about 1.4 in the value.", "log₁₀ K of exchange": {"ωB97M-V": 10.6, "PBE0-D3(BJ)": 11.0, "r²SCAN-D4": 9.0, "CCSD(T)": 12.0}, "agreement": "The 4 methods agree in sign, and span 3.0, or 28% of ωB97M-V's value. They share the structures and the model of the water, whose errors aren't in that spread."}, {"model": "with no outer waters", "equation": "[Ti(OH)₄(H₂O)₂] + C₆H₅NO₂ ⇌ [Ti(C₆H₄NO₂)(OH)₃(H₂O)] + 2 H₂O", "known_error": "We found too few measured constants of this sort to check it. As a rough guide, this is the check of our binding constants. Against 553 binding constants that were measured, or follow from measured constants, ωB97M-V's values with no outer waters were 9.3 powers of ten off on average (185% of their mean size), with a mean error of +9.3.", "log₁₀ K of exchange": {"ωB97M-V": 10.4, "PBE0-D3(BJ)": 10.5, "r²SCAN-D4": 8.9, "LC-ωPBE-D3(BJ)": 11.2, "CCSD(T)": 11.8}, "agreement": "The 5 methods agree in sign, and span 2.9, or 28% of ωB97M-V's value. They share the structures and the model of the water, whose errors aren't in that spread.", "in_another_continuum": {"ωB97M-V in C-PCM": 12.6}}], "free_energy's_parts_kJ_per_mol": {"ωB97M-V energy in a vacuum": -143.5, "ωB97M-V SMD solvation": 94.2, "B3LYP-D4 nuclear motion, with spin and symmetry": -10.0, "total with no outer waters": -59.3, "ωB97M-V change to the model with outer waters": -1.4, "total with 12 outer waters": -60.7}, "species": [{"species": "[Ti(OH)₄(H₂O)₂]", "spin": "singlet", "coordination_number": 6, "shape": "distorted octahedral", "opposite_each_other": ["H₂O and OH", "H₂O and OH", "OH and OH"], "bonds_to_the_centre": [{"donor": "OH", "B3LYP-D4_lengths_Å": [1.843, 1.851, 1.873, 1.9], "ωB97M-V_bond_orders": [0.96, 0.92, 0.86, 0.77]}, {"donor": "H₂O", "B3LYP-D4_lengths_Å": [2.32, 2.424], "ωB97M-V_bond_orders": [0.22, 0.17]}], "ωB97M-V_charges_e": {"Ti": 1.49, "OH, on average": -0.43, "H₂O, on average": 0.12}, "most_positive_proton": {"on": "O", "ωB97M-V_charge_e": 0.427, "B3LYP-D4_bond_length_Å": 0.97}, "ωB97M-V_levels_eV": {"highest filled": -10.737, "lowest empty": 0.595}, "ωB97M-V_dipole_D": 10.85, "ωB97M-V_SMD_solvation_energy_kJ_per_mol": -156.3, "CCSD_T1_diagnostic": 0.0224, "B3LYP-D4_zero_point_energy_kJ_per_mol": 260.5, "symmetry_number": 2, "searched": {"relaxations by the learned potential": 264, "constitutions ranked by DFT": 17, "forms that DFT began to relax": 7}, "other_forms": [{"form": "[Ti(OH)₄]", "spin": "singlet", "shape": "tetrahedral", "donors": {"OH": 4}, "free_energy_above_it_with_no_outer_waters_kJ_per_mol": {"ωB97M-V": -23.2, "PBE0-D3(BJ)": -31.7, "r²SCAN-D4": -17.3, "LC-ωPBE-D3(BJ)": -33.4}}, {"form": "[Ti(OH)₄(H₂O)]", "spin": "singlet", "shape": "trigonal bipyramidal", "donors": {"OH": 4, "H₂O": 1}, "free_energy_above_it_with_no_outer_waters_kJ_per_mol": {"ωB97M-V": -15.1, "PBE0-D3(BJ)": -18.9, "r²SCAN-D4": -11.7, "LC-ωPBE-D3(BJ)": -19.8}}], "forms_compared_with_outer_waters": {"about": "Each is from its own search, and as DFT left it. Their free energies are by ωB97M-V and the learned potential's vibrations, and are unsure by about 10 kJ/mol. ", "forms": [{"form": "[Ti(OH)₄(H₂O)₂]", "spin": "singlet", "shape": "octahedral", "donors": {"OH": 4, "H₂O": 2}, "free_energy_kJ_per_mol": 0}, {"form": "[Ti(OH)₄(H₂O)]", "spin": "singlet", "shape": "trigonal bipyramidal", "donors": {"OH": 4, "H₂O": 1}, "free_energy_kJ_per_mol": 0}, {"form": "[Ti(OH)₄]", "spin": "singlet", "shape": "tetrahedral", "donors": {"OH": 4}, "free_energy_kJ_per_mol": 4}]}, "its_clusters_with_outer_waters": [{"hydrogen_bonds_given_to_the_outer_waters": 8, "hydrogen_bonds_taken_from_them": 6, "ωB97M-V_charge_on_them_e": 0.03, "B3LYP-D4_bonds_to_the_centre_Å": {"OH": [1.845, 1.846, 1.859, 1.969], "H₂O": [2.232, 2.536]}, "ωB97M-V_chemical_potential_less_that_with_no_outer_waters_kJ_per_mol": 7.1}, {"hydrogen_bonds_given_to_the_outer_waters": 6, "hydrogen_bonds_taken_from_them": 6, "ωB97M-V_charge_on_them_e": 0.01, "B3LYP-D4_bonds_to_the_centre_Å": {"OH": [1.823, 1.834, 1.872, 1.958], "H₂O": [2.372, 2.415]}, "ωB97M-V_chemical_potential_less_that_with_no_outer_waters_kJ_per_mol": -1.8}]}, {"species": "C₆H₅NO₂", "spin": "singlet", "the_ligands'_movable_protons_are_on": {"ring N": 1}, "most_positive_proton": {"on": "N", "ωB97M-V_charge_e": 0.381, "B3LYP-D4_bond_length_Å": 1.028}, "ωB97M-V_most_negative_donor's_charge_e": -0.73, "ωB97M-V_levels_eV": {"highest filled": -10.221, "lowest empty": -0.222}, "ωB97M-V_dipole_D": 16.2, "ωB97M-V_SMD_solvation_energy_kJ_per_mol": -129.1, "CCSD_T1_diagnostic": 0.0158, "B3LYP-D4_zero_point_energy_kJ_per_mol": 273.9, "symmetry_number": 1, "searched": {"relaxations by the learned potential": 352, "constitutions ranked by DFT": 4, "forms that DFT began to relax": 4}, "its_clusters_with_outer_waters": [{"hydrogen_bonds_given_to_the_outer_waters": 1, "hydrogen_bonds_taken_from_them": 3, "ωB97M-V_charge_on_them_e": -0.12, "ωB97M-V_chemical_potential_less_that_with_no_outer_waters_kJ_per_mol": 2.3}, {"hydrogen_bonds_given_to_the_outer_waters": 1, "hydrogen_bonds_taken_from_them": 4, "ωB97M-V_charge_on_them_e": -0.17, "ωB97M-V_chemical_potential_less_that_with_no_outer_waters_kJ_per_mol": 5.0}, {"hydrogen_bonds_given_to_the_outer_waters": 1, "hydrogen_bonds_taken_from_them": 3, "ωB97M-V_charge_on_them_e": -0.11, "ωB97M-V_chemical_potential_less_that_with_no_outer_waters_kJ_per_mol": -0.5}]}, {"species": "[Ti(C₆H₄NO₂)(OH)₃(H₂O)]", "spin": "singlet", "coordination_number": 6, "shape": "distorted octahedral", "opposite_each_other": ["H₂O and OH", "OH and carboxyl O of C₆H₄NO₂", "OH and ring N of C₆H₄NO₂"], "bonds_to_the_centre": [{"donor": "carboxyl O of C₆H₄NO₂", "B3LYP-D4_lengths_Å": [2.047], "ωB97M-V_bond_orders": [0.45]}, {"donor": "ring N of C₆H₄NO₂", "B3LYP-D4_lengths_Å": [2.259], "ωB97M-V_bond_orders": [0.31]}, {"donor": "OH", "B3LYP-D4_lengths_Å": [1.83, 1.834, 1.852], "ωB97M-V_bond_orders": [0.99, 0.99, 0.9]}, {"donor": "H₂O", "B3LYP-D4_lengths_Å": [2.283], "ωB97M-V_bond_orders": [0.22]}], "ωB97M-V_charges_e": {"Ti": 1.48, "C₆H₄NO₂": -0.48, "H₂O": 0.14, "OH, on average": -0.38}, "most_positive_proton": {"on": "O", "ωB97M-V_charge_e": 0.431, "B3LYP-D4_bond_length_Å": 0.971}, "ωB97M-V_levels_eV": {"highest filled": -10.057, "lowest empty": -0.038}, "ωB97M-V_dipole_D": 13.46, "ωB97M-V_SMD_solvation_energy_kJ_per_mol": -129.6, "CCSD_T1_diagnostic": 0.0206, "B3LYP-D4_zero_point_energy_kJ_per_mol": 409.6, "symmetry_number": 0.5, "searched": {"relaxations by the learned potential": 220, "constitutions ranked by DFT": 32, "forms that DFT began to relax": 9}, "other_forms": [{"form": "[Ti(C₆H₄NO₂)(OH)₃]", "spin": "singlet", "shape": "trigonal bipyramidal", "donors": {"ring N of C₆H₄NO₂": 1, "carboxyl O of C₆H₄NO₂": 1, "OH": 3}, "free_energy_above_it_with_no_outer_waters_kJ_per_mol": {"ωB97M-V": 6.7, "PBE0-D3(BJ)": 1.0, "r²SCAN-D4": 5.7, "LC-ωPBE-D3(BJ)": 2.1}}], "B3LYP-D4_harmonic_wavenumbers_cm⁻¹": "48 64 89 109 129 141 158 168 177 190 207 219 225 234 243 254 285 295 325 432 437 457 474 483 518 536 547 598 622 656 661 672 712 718 778 849 863 936 1012 1044 1050 1063 1108 1151 1197 1292 1334 1383 1470 1503 1572 1629 1654 1676 3207 3219 3228 3230 3753 3784 3789 3795 3830", "B3LYP-D4_atoms_Å": "Ti 0.000 0.000 0.000; N 1.870 0.773 1.004; C 3.037 0.127 1.106; C 4.148 0.712 1.718; C 4.035 2.001 2.238; C 2.813 2.670 2.130; C 1.755 2.018 1.503; C 0.392 2.634 1.325; O -0.452 1.858 0.729; O 0.140 3.773 1.724; H 3.076 -0.880 0.690; H 5.084 0.154 1.782; H 4.887 2.482 2.723; H 2.673 3.679 2.520; O -0.471 -0.526 2.171; O -1.752 -0.435 -0.322; O 0.500 0.646 -1.638; O 0.874 -1.632 0.007; H 0.223 -1.037 2.618; H -0.671 0.217 2.763; H -2.373 -0.704 0.373; H 1.217 0.246 -2.155; H 0.355 -2.419 -0.223", "its_clusters_with_outer_waters": [{"hydrogen_bonds_given_to_the_outer_waters": 5, "hydrogen_bonds_taken_from_them": 5, "ωB97M-V_charge_on_them_e": 0.08, "B3LYP-D4_bonds_to_the_centre_Å": {"carboxyl O of C₆H₄NO₂": [2.034], "ring N of C₆H₄NO₂": [2.273], "OH": [1.803, 1.855, 1.878], "H₂O": [2.217]}, "ωB97M-V_chemical_potential_less_that_with_no_outer_waters_kJ_per_mol": -14.5}], "the_first_cluster's_B3LYP-D4_atoms_Å": "Ti 0.000 0.000 0.000; N 1.849 1.014 0.846; C 3.028 0.435 1.089; C 4.108 1.156 1.606; C 3.945 2.513 1.881; C 2.708 3.113 1.629; C 1.688 2.324 1.108; C 0.315 2.845 0.779; O -0.463 1.964 0.255; O -0.015 4.016 1.003; H 3.104 -0.631 0.866; H 5.057 0.649 1.789; H 4.771 3.101 2.287; H 2.530 4.171 1.828; O -0.504 0.025 2.158; O -1.772 -0.480 -0.394; O 0.607 0.222 -1.684; O 0.747 -1.643 0.427; H -0.693 -0.859 2.535; H -1.164 0.661 2.539; H -2.257 -1.058 0.248; H 0.952 -0.430 -2.366; H 0.800 -2.315 -0.297; O -1.037 -1.833 -4.751; H -1.460 -1.002 -5.012; H -1.460 -2.078 -3.892; O 0.630 -3.450 -1.635; H 0.711 -4.407 -1.515; H -0.323 -3.270 -1.854; O -1.854 -2.526 -2.230; H -1.798 -1.721 -1.659; H -2.618 -3.025 -1.854; O -2.837 3.635 1.404; H -1.923 3.879 1.147; H -3.116 2.960 0.744; O -3.878 -3.739 -0.797; H -3.727 -3.172 -0.003; H -4.785 -3.547 -1.076; O 1.424 -1.540 -3.485; H 1.344 -2.334 -2.912; H 0.618 -1.590 -4.051; O -2.316 1.709 3.245; H -2.491 2.493 2.659; H -2.127 2.063 4.127; O -4.404 0.147 2.224; H -3.744 0.628 2.769; H -4.334 0.604 1.356; O -3.171 -2.121 1.314; H -2.427 -2.404 1.886; H -3.636 -1.376 1.772; O -0.711 -2.719 2.463; H -0.072 -2.528 1.732; H -0.244 -3.271 3.107; O -3.687 1.470 -0.165; H -4.220 1.536 -0.970; H -2.968 0.819 -0.366; O 1.595 2.707 -2.447; H 1.031 3.375 -2.031; H 1.219 1.847 -2.148"}], "run_times": ["a search by a learned potential (OrbMol-v2, with a cheap continuum), with single points by B3LYP-D4 in C-PCM water in PySCF, 3 runs (3 to 18 atoms): 18 to 163 s each on 8 vCPUs (AMD EPYC).", "relaxation of the likeliest forms by B3LYP-D4 in C-PCM water, in PySCF, 3 runs (15 to 26 atoms): 50 to 751 s each on 8 vCPUs (AMD EPYC, Intel Xeon).", "a search by a learned potential (OrbMol-v2, with a cheap continuum), with single points and forces by B3LYP-D4 in C-PCM water in PySCF, 2 runs (14 to 18 atoms): 146 to 185 s each on 8 vCPUs (AMD EPYC, Intel Xeon).", "relaxation of the likeliest forms by B3LYP-D4 in C-PCM water, in PySCF, 3 runs (3 to 14 atoms): 17 to 112 s each on 4 vCPUs (AMD EPYC).", "vibrations by B3LYP-D4 in C-PCM water, in PySCF, 4 runs (3 to 14 atoms): 5 to 366 s each on 4 vCPUs (AMD EPYC, Intel Xeon).", "def2-TZVPD single points in PySCF, in four functionals in SMD water, and in ωB97M-V also in C-PCM and a vacuum, 8 runs (3 to 20 atoms): 11 to 966 s each on 4 vCPUs (AMD EPYC).", "vibrations by B3LYP-D4 in C-PCM water, in PySCF, 3 runs (15 to 23 atoms): 216 to 1,088 s each on 16 vCPUs (AMD EPYC, Intel Xeon).", "a search for forms with more bound waters by a learned potential (OrbMol-v2, with a cheap continuum), with single points by B3LYP-D4 in C-PCM water in PySCF, 2 runs (18 to 26 atoms): 66 to 126 s each on 8 vCPUs (AMD EPYC, Intel Xeon).", "a search of outer waters by a learned potential (OrbMol-v2, with a cheap continuum), 12 runs (45 to 59 atoms): 400 to 1,613 s each on 32 vCPUs (AMD EPYC, Intel Xeon).", "relaxation with outer waters by B3LYP-D4 in C-PCM water, in PySCF, 21 runs (45 to 59 atoms): 397 to 1,498 s each on 16 vCPUs (AMD EPYC, Intel Xeon).", "a search of outer waters by a learned potential (OrbMol-v2, with a cheap continuum), with a closed-shell stand-in for the centre, 9 runs (45 to 59 atoms): 612 to 1,769 s each on 32 vCPUs (AMD EPYC, Intel Xeon).", "def2-TZVPD single points in PySCF, in three functionals in SMD water, 11 runs (45 to 51 atoms): 791 to 1,201 s each on 16 vCPUs (AMD EPYC, Intel Xeon).", "vibrations with outer waters by B3LYP-D4 in C-PCM water, in PySCF, 13 runs (50 to 59 atoms): 1,155 to 3,123 s each on 32 vCPUs (AMD EPYC, Intel Xeon).", "a search by a learned potential (OrbMol-v2, with a cheap continuum), with single points and forces by B3LYP-D4 in C-PCM water in PySCF (29 atoms): 770 s on 16 vCPUs (AMD EPYC).", "def2-TZVPD single points in PySCF, in four functionals in SMD water, and in ωB97M-V also in C-PCM and a vacuum, 3 runs (23 to 26 atoms): 567 to 754 s each on 8 vCPUs (AMD EPYC).", "def2-TZVPD single points in PySCF, in three functionals in SMD water (59 atoms): 985 s on 32 vCPUs (AMD EPYC)."]}